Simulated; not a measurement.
{"material": "amorphous Ti₀.₉Lu₀.₁O₁.₉₅ on monolayer MoSe₂", "family": "amorphous insulators on monolayer channels", "design": {"channel": "MoSe2", "host": "Ti", "guest": "Lu", "share": 0.1, "nitrogen": 0}, "what": "one periodic stack of amorphous Ti₀.₉Lu₀.₁O₁.₉₅ and monolayer MoSe₂, with two interfaces", "formula": "Lu4Mo12Ti37H8O84Se24", "method": "A stack is periodic, with one perfect trigonal prismatic sheet of 12 formula units between the two faces of a film of the insulator. The film was melted and quenched alone by the learned potential PET-MAD, with every mass set to 25 u, and four hydrogens on each face, which extra anions balance (two H₂O in an oxide). Restraints kept it within 21 Å, the anions apart, and each hydrogen on an anion near its face. That potential, with D3's dispersion, laid the sheet on the film and set the stack's height. Then r²SCAN+rVV10 relaxed its atoms for up to about eight steps at Γ, and r²SCAN at one other k-point lined up the sheet and the film's middle by the potentials at their atoms. The insulator's edges are medians over 6 cells of the glass alone, which PET-MAD quenched and r²SCAN relaxed. They are from PBE0 with 1/ε∞ of exact exchange, in one snapshot of PET-MAD's zero-point and 300 K vibrations. The sheet is cut from the 2H crystal, as r²SCAN+rVV10 relaxes that. Its edges are the free sheet's in HSE06, each moved as spin–orbit coupling moves r²SCAN's. The code is our DFT code, but for the crystal, the spin–orbit shifts and the glass's ε∞, which are VASP's.", "check_against_measurements": {"summary": "This method failed its check, against 20 barriers for holes by photoemission on MoS₂ and WS₂ of one or more layers. A change of insulator was 1.31 eV off (root mean square), where 0.5 was allowed and predicting no change gives 1.28. The values were 1.0 eV off, and the worst, one each of TiO₂ and ZnO, 2.5 eV. Three changes of channel on silica were 0.95 eV off, against 0.57. Six conduction edges by internal photoemission were from 0.4 eV too low to 1.4 eV too high. These figures are from before hydrogen was tethered to the anions in the melt. The channel's gap, which the barrier for electrons subtracts, is unchecked, as are the density, the permittivity and the bonds.", "properties": {}}, "caveats": ["The barriers rest on the dipoles of the film's faces, which the potential and the assumed amount of hydrogen set, and the standard errors leave that out. The potential feels no long-range field, and nothing keeps a film unpolarised. So a stack's barriers are for the film's middle, between faces whose own can differ by 2 eV. An insulator that is grown on a sheet may meet it quite differently, and its screening of the sheet's gap isn't included.", "A stack has a gap if r²SCAN gives it over 0.3 eV at its one k-point. The others are averaged in, and the mean is unsound if they are the majority.", "By our own rule, a cell is partly crystallised if its cations' strongest Bragg peak is over half a perfect crystal's. Glassy ones have 0.15 to 0.4 of it, and some lie between.", "The hybrid's gaps of these glasses can miss those of real films by about 2 eV either way. Silica's is 9.9 eV against a measured 8.9 (Afanas'ev and Stesmans, 2000).", "The quick quench leaves defects in some films, such as molecules of water, or silicon with under four anions."], "this_stack": {"electron_barrier_ev": -0.043, "hole_barrier_ev": 2.974, "r2scan_gap_at_one_k_point_ev": 1.215}, "mean_of_all_stacks": {"electron_barrier_ev": 0.2, "hole_barrier_ev": 2.732, "percent_with_a_gap": 100.0}, "partly_crystallised": false, "strongest_bragg_peak_of_the_cations": 0.197, "closest_pair_across_without_hydrogen": {"atoms": "Se–O", "angstrom": 3.15}, "hydrogens_on_no_anion": 0, "oxygens_with_two_or_more_hydrogens": 0, "quench_ps": 15.3, "structure_from_learned_potential": {"lattice_angstrom": [[11.46, 0.0, 0.0], [-5.73, 9.924, 0.0], [0.0, 0.0, 23.038]], "sites_fractional": [["Mo", 0.1696, 0.6741, 0.0638], ["Se", 0.8364, 0.3413, 0.9924], ["Se", 0.8362, 0.3416, 0.136], ["Mo", 0.3365, 0.0078, 0.0644], ["Se", 0.0033, 0.6754, 0.9923], ["Se", 0.0038, 0.6743, 0.136], ["Mo", 0.1696, 0.1742, 0.0654], ["Se", 0.8379, 0.8419, 0.9929], ["Se", 0.8363, 0.8409, 0.1367], ["Mo", 0.3349, 0.5074, 0.0648], ["Se", 0.0035, 0.1735, 0.993], ["Se", 0.0026, 0.1747, 0.1368], ["Mo", 0.503, 0.8421, 0.0636], ["Se", 0.1695, 0.5071, 0.9921], ["Se", 0.1677, 0.5069, 0.1357], ["Mo", 0.5035, 0.3423, 0.0647], ["Se", 0.17, 0.0084, 0.993], ["Se", 0.1704, 0.0075, 0.1367], ["Mo", 0.6707, 0.6755, 0.0642], ["Se", 0.3355, 0.3412, 0.9941], ["Se", 0.337, 0.3421, 0.137], ["Mo", 0.8365, 0.0076, 0.0648], ["Se", 0.5021, 0.6732, 0.9929], ["Se", 0.5029, 0.6761, 0.1346], ["Mo", 0.67, 0.1749, 0.0644], ["Se", 0.3362, 0.8415, 0.9918], ["Se", 0.3362, 0.8404, 0.1355], ["Mo", 0.8366, 0.5082, 0.0642], ["Se", 0.5028, 0.1753, 0.9927], ["Se", 0.5038, 0.1756, 0.1357], ["Mo", 0.0037, 0.8415, 0.0649], ["Se", 0.6695, 0.5083, 0.9923], ["Se", 0.6705, 0.5096, 0.1359], ["Mo", 0.0024, 0.3406, 0.0642], ["Se", 0.6709, 0.0086, 0.9924], ["Se", 0.6688, 0.0077, 0.1361], ["Ti", 0.8839, 0.9354, 0.6215], ["O", 0.4495, 0.0565, 0.7183], ["O", 0.1711, 0.1377, 0.7824], ["O", 0.2161, 0.6822, 0.4492], ["O", 0.9859, 0.2424, 0.7226], ["Ti", 0.2488, 0.5193, 0.3191], ["O", 0.9535, 0.9393, 0.7018], ["O", 0.593, 0.5107, 0.6794], ["O", 0.1274, 0.8757, 0.4684], ["O", 0.3906, 0.6514, 0.8534], ["Ti", 0.456, 0.1466, 0.4402], ["Ti", 0.9432, 0.4987, 0.5513], ["O", 0.2127, 0.7645, 0.8099], ["Ti", 0.4497, 0.3294, 0.651], ["O", 0.2701, 0.5344, 0.5472], ["Ti", 0.8847, 0.4931, 0.693], ["O", 0.8093, 0.3158, 0.7125], ["O", 0.1426, 0.1639, 0.4117], ["Ti", 0.0217, 0.2322, 0.4098], ["Ti", 0.5915, 0.4878, 0.4213], ["Ti", 0.7188, 0.7844, 0.4944], ["O", 0.4967, 0.5032, 0.8109], ["Ti", 0.7621, 0.3494, 0.4401], ["O", 0.6369, 0.1746, 0.4103], ["O", 0.2957, 0.6292, 0.254], ["Ti", 0.5077, 0.4799, 0.2988], ["O", 0.0931, 0.613, 0.5894], ["O", 0.9884, 0.6996, 0.6717], ["O", 0.9587, 0.7122, 0.3847], ["O", 0.857, 0.5862, 0.2739], ["O", 0.4989, 0.7115, 0.6523], ["Ti", 0.2557, 0.8527, 0.4311], ["O", 0.669, 0.8006, 0.8707], ["O", 0.7017, 0.693, 0.7657], ["O", 0.0754, 0.8615, 0.2825], ["O", 0.7583, 0.2653, 0.2954], ["O", 0.937, 0.6783, 0.5436], ["O", 0.1069, 0.5426, 0.3424], ["Ti", 0.0613, 0.781, 0.6], ["Ti", 0.2529, 0.2563, 0.3449], ["O", 0.763, 0.3276, 0.52], ["O", 0.6745, 0.0754, 0.7318], ["Ti", 0.5699, 0.895, 0.6944], ["O", 0.5337, 0.8051, 0.7616], ["O", 0.9055, 0.8712, 0.4692], ["Ti", 0.8264, 0.1534, 0.6807], ["Lu", 0.106, 0.0587, 0.4972], ["Ti", 0.2512, 0.9791, 0.3087], ["O", 0.447, 0.47, 0.4714], ["O", 0.7975, 0.9308, 0.5531], ["Lu", 0.3769, 0.6239, 0.4668], ["Ti", 0.4001, 0.3363, 0.5271], ["Ti", 0.3038, 0.3101, 0.7958], ["O", 0.7418, 0.9563, 0.6682], ["O", 0.5004, 0.113, 0.5738], ["O", 0.7586, 0.1852, 0.613], ["O", 0.386, 0.6206, 0.3684], ["O", 0.3273, 0.1531, 0.6342], ["Lu", 0.3119, 0.7018, 0.6092], ["O", 0.621, 0.9714, 0.3296], ["Ti", 0.7335, 0.1352, 0.3513], ["Ti", 0.1143, 0.4137, 0.7268], ["O", 0.403, 0.4345, 0.6055], ["O", 0.3364, 0.1664, 0.4932], ["Ti", 0.8478, 0.7394, 0.7227], ["O", 0.1862, 0.4456, 0.6549], ["Ti", 0.6545, 0.2763, 0.5875], ["Ti", 0.3645, 0.0162, 0.6468], ["O", 0.2094, 0.262, 0.5428], ["O", 0.5757, 0.3344, 0.4589], ["O", 0.9501, 0.1305, 0.6161], ["O", 0.9638, 0.1502, 0.487], ["Ti", 0.6131, 0.2065, 0.7337], ["O", 0.8251, 0.8475, 0.3217], ["O", 0.7724, 0.7473, 0.6445], ["O", 0.605, 0.6672, 0.5483], ["Ti", 0.5494, 0.6973, 0.8155], ["O", 0.2255, 0.1282, 0.2956], ["O", 0.2472, 0.869, 0.595], ["Ti", 0.161, 0.3786, 0.5783], ["Ti", 0.7413, 0.415, 0.2991], ["O", 0.2021, 0.9285, 0.7008], ["O", 0.9362, 0.5318, 0.4659], ["O", 0.4825, 0.9245, 0.6286], ["O", 0.2493, 0.8418, 0.3544], ["O", 0.3734, 0.9996, 0.2552], ["Lu", 0.6068, 0.7815, 0.3453], ["Ti", 0.1551, 0.7454, 0.7358], ["O", 0.8771, 0.1068, 0.3682], ["O", 0.5932, 0.2827, 0.6657], ["O", 0.5518, 0.6551, 0.2649], ["O", 0.3292, 0.4137, 0.2832], ["O", 0.6032, 0.777, 0.4407], ["O", 0.9002, 0.3261, 0.409], ["O", 0.5849, 0.3892, 0.2666], ["O", 0.0327, 0.93, 0.5865], ["Ti", 0.8545, 0.137, 0.5483], ["Ti", 0.0672, 0.5134, 0.4179], ["Ti", 0.9351, 0.7282, 0.4625], ["O", 0.8266, 0.4544, 0.6147], ["Ti", 0.6002, 0.4737, 0.7589], ["Ti", 0.919, 0.7456, 0.3137], ["O", 0.1292, 0.3213, 0.3409], ["O", 0.3406, 0.2764, 0.8688], ["O", 0.1498, 0.4257, 0.4417], ["O", 0.4372, 0.3631, 0.367], ["Ti", 0.1004, 0.9774, 0.7445], ["O", 0.6312, 0.5976, 0.3554], ["O", 0.2849, 0.7458, 0.6987], ["O", 0.3428, 0.0813, 0.3829], ["O", 0.7987, 0.5497, 0.741], ["O", 0.7355, 0.6278, 0.4633], ["O", 0.9921, 0.352, 0.5556], ["O", 0.0028, 0.8098, 0.7753], ["O", 0.41, 0.325, 0.7317], ["O", 0.4201, 0.9772, 0.4697], ["O", 0.6086, 0.3224, 0.786], ["O", 0.5493, 0.358, 0.5712], ["O", 0.2232, 0.4146, 0.7843], ["Ti", 0.5788, 0.6258, 0.6246], ["O", 0.7332, 0.4429, 0.3776], ["O", 0.6823, 0.0505, 0.5141], ["Ti", 0.5147, 0.9668, 0.5405], ["O", 0.0482, 0.5376, 0.7317], ["O", 0.4329, 0.7875, 0.5303], ["H", 0.4205, 0.077, 0.2301], ["H", 0.2721, 0.699, 0.2568], ["H", 0.8785, 0.9444, 0.3278], ["H", 0.4775, 0.6532, 0.2437], ["H", 0.3118, 0.5677, 0.8419], ["H", 0.6413, 0.8369, 0.902], ["H", 0.4262, 0.3464, 0.8831], ["H", 0.2915, 0.7578, 0.8201]]}, "structure_after_r2scan": {"lattice_angstrom": [[11.46, 0.0, 0.0], [-5.73, 9.924, 0.0], [0.0, 0.0, 23.038]], "sites_fractional": [["Mo", 0.1266, 0.7323, 0.0643], ["Se", 0.7942, 0.399, 0.9936], ["Se", 0.7946, 0.4006, 0.1382], ["Mo", 0.2932, 0.0653, 0.0653], ["Se", 0.96, 0.7334, 0.9928], ["Se", 0.9613, 0.7327, 0.1373], ["Mo", 0.1279, 0.233, 0.0659], ["Se", 0.7962, 0.9022, 0.9945], ["Se", 0.7945, 0.899, 0.1383], ["Mo", 0.2942, 0.5666, 0.0653], ["Se", 0.9609, 0.2326, 0.994], ["Se", 0.962, 0.2339, 0.1386], ["Mo", 0.4614, 0.9007, 0.0653], ["Se", 0.1271, 0.5651, 0.9927], ["Se", 0.1273, 0.5675, 0.1369], ["Mo", 0.4607, 0.3994, 0.0655], ["Se", 0.1276, 0.0667, 0.9933], ["Se", 0.128, 0.0662, 0.1382], ["Mo", 0.6286, 0.7332, 0.0653], ["Se", 0.2936, 0.3997, 0.9937], ["Se", 0.2947, 0.4005, 0.1376], ["Mo", 0.7947, 0.067, 0.0667], ["Se", 0.4616, 0.7339, 0.9933], ["Se", 0.462, 0.7343, 0.1366], ["Mo", 0.6282, 0.2329, 0.0663], ["Se", 0.2944, 0.8998, 0.9926], ["Se", 0.292, 0.8971, 0.1366], ["Mo", 0.7943, 0.5662, 0.0652], ["Se", 0.4617, 0.2322, 0.994], ["Se", 0.4594, 0.2313, 0.1377], ["Mo", 0.9617, 0.9001, 0.0658], ["Se", 0.6271, 0.5657, 0.9928], ["Se", 0.6281, 0.5661, 0.1371], ["Mo", 0.961, 0.3996, 0.0658], ["Se", 0.6291, 0.0675, 0.9938], ["Se", 0.6271, 0.066, 0.1386], ["Ti", 0.8871, 0.9182, 0.6227], ["O", 0.4872, 0.0185, 0.7118], ["O", 0.1836, 0.1239, 0.7847], ["O", 0.2237, 0.6537, 0.4485], ["O", 0.009, 0.236, 0.7186], ["Ti", 0.2569, 0.4904, 0.3185], ["O", 0.9692, 0.9276, 0.7008], ["O", 0.6024, 0.4915, 0.6798], ["O", 0.1356, 0.8509, 0.4769], ["O", 0.3976, 0.636, 0.8471], ["Ti", 0.4659, 0.1367, 0.4374], ["Ti", 0.9528, 0.4822, 0.55], ["O", 0.2333, 0.7519, 0.8091], ["Ti", 0.4593, 0.3116, 0.6523], ["O", 0.2834, 0.5154, 0.5445], ["Ti", 0.9009, 0.4858, 0.6919], ["O", 0.8267, 0.3071, 0.7119], ["O", 0.1492, 0.1379, 0.4126], ["Ti", 0.0313, 0.209, 0.4089], ["Ti", 0.6031, 0.4726, 0.418], ["Ti", 0.7276, 0.7668, 0.4934], ["O", 0.5099, 0.4885, 0.8101], ["Ti", 0.7718, 0.3312, 0.4394], ["O", 0.645, 0.1568, 0.4093], ["O", 0.2886, 0.5836, 0.2503], ["Ti", 0.5192, 0.4647, 0.2965], ["O", 0.1053, 0.6007, 0.5866], ["O", 0.0046, 0.6922, 0.6708], ["O", 0.9758, 0.701, 0.3855], ["O", 0.8738, 0.5696, 0.2754], ["O", 0.5028, 0.6864, 0.6519], ["Ti", 0.2635, 0.8268, 0.4399], ["O", 0.673, 0.7805, 0.8697], ["O", 0.7128, 0.6811, 0.7649], ["O", 0.0984, 0.8399, 0.2832], ["O", 0.7727, 0.2503, 0.296], ["O", 0.9372, 0.6547, 0.5443], ["O", 0.1163, 0.518, 0.342], ["Ti", 0.0687, 0.7646, 0.5973], ["Ti", 0.2666, 0.2296, 0.3464], ["O", 0.7724, 0.3103, 0.5201], ["O", 0.7085, 0.0713, 0.7385], ["Ti", 0.5762, 0.9011, 0.6985], ["O", 0.5472, 0.7966, 0.7594], ["O", 0.9161, 0.8547, 0.47], ["Ti", 0.8453, 0.1409, 0.6796], ["Lu", 0.1159, 0.0403, 0.4994], ["Ti", 0.2702, 0.9742, 0.3101], ["O", 0.4596, 0.4525, 0.4715], ["O", 0.8059, 0.9154, 0.553], ["Lu", 0.3887, 0.6034, 0.4639], ["Ti", 0.4124, 0.3201, 0.527], ["Ti", 0.3149, 0.2983, 0.7973], ["O", 0.7487, 0.9461, 0.668], ["O", 0.5117, 0.0961, 0.574], ["O", 0.7701, 0.1707, 0.6137], ["O", 0.3976, 0.5985, 0.3659], ["O", 0.3404, 0.1339, 0.6359], ["Lu", 0.3246, 0.6812, 0.6078], ["O", 0.6297, 0.9536, 0.3281], ["Ti", 0.742, 0.1168, 0.3505], ["Ti", 0.1322, 0.4079, 0.7242], ["O", 0.4117, 0.4149, 0.6063], ["O", 0.3467, 0.15, 0.4926], ["Ti", 0.8602, 0.7288, 0.7232], ["O", 0.203, 0.4448, 0.6519], ["Ti", 0.6657, 0.26, 0.5879], ["Ti", 0.3803, 0.997, 0.6444], ["O", 0.2212, 0.2443, 0.5437], ["O", 0.5868, 0.3186, 0.4587], ["O", 0.9601, 0.1144, 0.6155], ["O", 0.9749, 0.1327, 0.4878], ["Ti", 0.6391, 0.1952, 0.7336], ["O", 0.841, 0.8303, 0.3202], ["O", 0.7807, 0.7322, 0.6462], ["O", 0.6126, 0.6537, 0.5479], ["Ti", 0.5603, 0.6832, 0.8126], ["O", 0.2194, 0.1031, 0.2936], ["O", 0.258, 0.8573, 0.5961], ["Ti", 0.1727, 0.3631, 0.5773], ["Ti", 0.7541, 0.3988, 0.2982], ["O", 0.2284, 0.9235, 0.7071], ["O", 0.9456, 0.5136, 0.465], ["O", 0.4947, 0.9, 0.6216], ["O", 0.271, 0.8504, 0.3646], ["O", 0.4066, 0.0155, 0.261], ["Lu", 0.6203, 0.7652, 0.3423], ["Ti", 0.1761, 0.7376, 0.7359], ["O", 0.8841, 0.0867, 0.3679], ["O", 0.6018, 0.2606, 0.6669], ["O", 0.5551, 0.6385, 0.263], ["O", 0.3396, 0.3859, 0.283], ["O", 0.6135, 0.7589, 0.4385], ["O", 0.9083, 0.3046, 0.4095], ["O", 0.5968, 0.3714, 0.2669], ["O", 0.0375, 0.9111, 0.587], ["Ti", 0.8634, 0.1185, 0.5472], ["Ti", 0.0757, 0.4887, 0.4171], ["Ti", 0.9417, 0.709, 0.4627], ["O", 0.8383, 0.4383, 0.6152], ["Ti", 0.6115, 0.4561, 0.7591], ["Ti", 0.9389, 0.7312, 0.3129], ["O", 0.1419, 0.2953, 0.3417], ["O", 0.3402, 0.2801, 0.8739], ["O", 0.1589, 0.4013, 0.4408], ["O", 0.4536, 0.3571, 0.367], ["Ti", 0.1144, 0.9655, 0.7456], ["O", 0.6479, 0.5848, 0.3524], ["O", 0.3024, 0.7361, 0.6965], ["O", 0.3612, 0.105, 0.3764], ["O", 0.8115, 0.5391, 0.7394], ["O", 0.745, 0.6123, 0.4627], ["O", 0.004, 0.3384, 0.555], ["O", 0.0146, 0.7985, 0.7761], ["O", 0.4225, 0.3058, 0.7337], ["O", 0.428, 0.9683, 0.4691], ["O", 0.6249, 0.3055, 0.7852], ["O", 0.5602, 0.3415, 0.5726], ["O", 0.2408, 0.4057, 0.7806], ["Ti", 0.586, 0.6078, 0.625], ["O", 0.7428, 0.4261, 0.3776], ["O", 0.6924, 0.0352, 0.5124], ["Ti", 0.524, 0.9484, 0.5386], ["O", 0.0636, 0.5296, 0.7304], ["O", 0.4331, 0.7698, 0.5242], ["H", 0.4495, 0.0981, 0.2385], ["H", 0.2367, 0.6276, 0.2436], ["H", 0.8949, 0.9279, 0.3239], ["H", 0.4805, 0.6351, 0.2411], ["H", 0.3208, 0.5475, 0.8392], ["H", 0.6354, 0.7964, 0.9045], ["H", 0.4187, 0.356, 0.8906], ["H", 0.3042, 0.7344, 0.8224]]}, "definitions": "The barrier for holes is the channel's valence edge less the insulator's, and that for electrons is the insulator's conduction edge less the channel's. By our own rule, the glass's valence edge passes over one filled level for every 20 anions, which in oxides usually puts it 0.2 to 0.7 eV under the highest, and with nitrogen can put it further. Its conduction edge passes over up to as many empty levels that are spread over fewer than ten atoms.", "run_times": ["r²SCAN and HSE06 on the channel in our DFT code, 2 runs (3 to 12 atoms): 10 to 58 s each on 16 vCPUs (AMD EPYC).", "melt, quench and vibrations of the glass with PET-MAD, 6 runs (106 atoms): 2,123 to 3,692 s each on 4 vCPUs (AMD EPYC).", "r²SCAN relaxation of the glass in our DFT code, 6 runs (106 atoms): 221 to 497 s each on 16 vCPUs (AMD EPYC).", "levels of the glass in our DFT code, once with HSE06 and twice with dielectric-dependent PBE0, 6 runs (106 atoms): 310 to 651 s each on 16 vCPUs (AMD EPYC, Intel Xeon).", "melt and quench of the film with PET-MAD, 16 runs (133 atoms): 1,618 to 2,297 s each on 4 vCPUs (AMD EPYC).", "relaxation of the sheet on the film with PET-MAD and D3, 16 runs (169 atoms): 446 to 857 s each on 4 vCPUs (AMD EPYC).", "r²SCAN+rVV10 relaxation of the stack in our DFT code, 15 runs (169 atoms): 89 to 250 s each on 16 vCPUs (AMD EPYC).", "r²SCAN+rVV10 relaxation of the stack in our DFT code, with no result as it stopped with an error, 2 runs: 233 to 266 s each on 16 vCPUs (AMD EPYC, Intel Xeon)."]}